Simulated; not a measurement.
{"formula": "CeCo5P3", "space_group": "Pnma", "property": "altermagnetism and spin splitting", "method": {"name": "r²SCAN", "program": "dft", "known_error": "Its classing of a given order agreed with a second analysis for all 137 antiferromagnets in our tests, so it is as sure as the calculated order and structure."}, "notes": ["The remaining notes are on the crystal's structure and ground state.", "r²SCAN leaves the 4f electron of trivalent Ce at the Fermi level, which can make an insulator a metal. A partly filled 4f shell has several states in r²SCAN, and a calculation can end in one that is up to 0.1 eV per atom above the lowest.", "r²SCAN's large moments can open a gap in a chalcogenide or pnictide of Fe, Co or Ni that is really a metal, as FeSe is, though a real gap may also be over twice as wide.", "r²SCAN can choose the wrong magnetic order, or give one to a crystal that really has none."], "values": {"is_altermagnet": false, "largest_spin_moment_within_a_sphere_μB": 1.54, "best_other_order_less_best_altermagnet_meV_per_magnetic_atom": -18}, "structure": {"cell": {"a": 11.687, "b": 3.707, "c": 10.293}, "sites": [["Ce", "4c", 0.2009, 0.25, 0.0825], ["Co", "4c", 0.1744, 0.25, 0.7793], ["Co", "4c", 0.1976, 0.25, 0.3844], ["Co", "4c", 0.4328, 0.25, 0.9684], ["Co", "4c", 0.4867, 0.25, 0.5928], ["Co", "4c", 0.4919, 0.25, 0.2099], ["P", "4c", 0.1117, 0.25, 0.5813], ["P", "4c", 0.3657, 0.25, 0.7768], ["P", "4c", 0.3937, 0.25, 0.3935]], "relaxed_in": "r²SCAN", "starting_structure": "a calculated one from the Materials Project"}, "ground_state": {"method": "r²SCAN", "program": "dft", "energy_above_hull_meV_per_atom": 0, "magnetic_order": "antiferromagnetic"}, "notes_on_the_results": {"notes": ["In the calculated order, spins are parallel out to 2.56 Å, and opposed in all of the Co4–Co4 pairs at 2.68 Å and in none of the Co4–Co5 pairs at 2.76 Å. That leaves out the Co atoms with smaller moments. An element's sites are numbered as they come in the structure. The real crystal's pattern can be another.", "It isn't an altermagnet, since an inversion takes one spin's atoms to the other's, which makes the two spins' bands the same at every k-point. Of the orders that were searched, the best altermagnet lies 18 meV per magnetic atom higher. That compares the best order of each sort on the structure and k-points of the search's rougher runs, and so leaves out what each gains by relaxing."]}}